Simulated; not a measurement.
{"formula": "NiAu6Zn5", "space_group": "Immm", "property": "relaxed structure and formation energy", "method": {"name": "r²SCAN", "program": "dft", "known_error": "On alloys and other crystals with few anions or none in our tests, it missed measured formation enthalpies by 0.05 eV per atom and volumes by 1.5% on average. Its competing phases and elements may have used any of our builds. Put on one zero, their energies agreed within 0.13 meV per atom in nine of ten, but about one magnetic run in fifty ended in another state."}, "notes": ["A learned potential took the relaxation's first steps, and DFT finished it. No distortion of lower symmetry was looked for, except any that an order of spins or orbitals brings, so the crystal may be unstable against one.", "The values with spin–orbit coupling rest on a further run, with no atom moved. All the others leave it out.", "The hull is built from a list of measured and predicted phases of these elements, in the same method. Most of those were relaxed by a learned potential and then loosely by DFT, which in a few left the potential's cell as it was.", "In our tests the cohesive energies of 22 transition metals missed by 0.4 eV per atom on average, and a compound carries its elements' errors in proportion.", "The states at the Fermi level are averaged over about 0.1 eV.", "A label such as Au1 counts that element's sites, in the structure's order.", "The formation energy is relative to ferromagnetic fcc Ni, fcc Au and hcp Zn.", "Our list of phases has no other structure of this formula, so none was compared."], "structure": {"cell": {"a": 4.35, "b": 6.447, "c": 13.078}, "sites": [["Ni", "2a", 0, 0, 0], ["Au", "4h", 0, 0.2534, 0.5], ["Au", "8l", 0, 0.2476, 0.1653], ["Zn", "2d", 0.5, 0, 0.5], ["Zn", "4i", 0, 0, 0.3337], ["Zn", "4j", 0.5, 0, 0.1648]], "relaxed_in": "r²SCAN", "before_relaxation": {"source": "a calculated one from the Alexandria database", "space_group": "Immm", "cell": {"a": 4.495, "b": 6.267, "c": 13.578}, "sites": [["Ni", "2a", 0, 0, 0], ["Au", "4h", 0, 0.2538, 0.5], ["Au", "8l", 0, 0.2478, 0.1659], ["Zn", "2d", 0.5, 0, 0.5], ["Zn", "4i", 0, 0, 0.3345], ["Zn", "4j", 0.5, 0, 0.1647]]}}, "values": {"formation_energy_eV_per_atom": -0.176, "energy_above_hull_meV_per_atom": 32, "cohesive_energy_eV_per_atom": 2.89, "band_gap_eV": 0.0, "states_at_fermi_level_per_eV_per_atom": 0.34, "unenhanced_sommerfeld_coefficient_mJ_per_K2_per_mol_of_atoms": 0.8, "density_g_per_cm3": 14.19, "volume_Å3_per_atom": 15.28, "magnetic_order": "none", "formation_energy_with_spin_orbit_eV_per_atom": -0.186, "band_gap_with_spin_orbit_eV": 0.0, "states_at_fermi_level_with_spin_orbit_per_eV_per_atom": 0.35, "dimensions_of_bonding": 3, "is_polar": false, "nearest_neighbours_Å": {"Au–Zn": 2.68, "Ni–Au": 2.69}, "neighbours": {"Ni": "8 Au at 2.69 Å and 4 Zn at 3.06 Å", "Au1": "6 Zn (2 at 2.68 and 4 at 2.72 Å), 2 Ni at 2.69 Å and 4 Au at 3.07 Å", "Au2": "1 Ni at 2.69 Å, 7 Zn at 2.70 to 2.75 Å and 6 Au at 3.07 to 3.26 Å", "Zn1": "8 Au (4 at 2.71 and 4 at 2.72 Å) and 4 Zn at 3.08 Å", "Zn2": "8 Au at 2.72 Å and 4 Zn (2 at 3.08 and 2 at 3.10 Å)", "Zn3": "8 Au (2 at 2.68, 4 at 2.70 and 2 at 2.75 Å), 2 Ni at 3.06 Å and 2 Zn at 3.10 Å"}, "lowest_mixture_of_other_formulas": [{"formula": "Au5Zn3", "space_group": "Ibam", "share_of_atoms": 0.667, "formation_energy_eV_per_atom": -0.192, "structure_is_from": "the Materials Project"}, {"formula": "NiZn", "space_group": "P4/mmm", "share_of_atoms": 0.167, "formation_energy_eV_per_atom": -0.254, "structure_is_from": "the Materials Project"}, {"formula": "AuZn", "space_group": "P2_13", "share_of_atoms": 0.167, "formation_energy_eV_per_atom": -0.232, "structure_is_by_analogy": true}], "energy_above_that_mixture_meV_per_atom": 32}, "notes_on_the_results": {"notes": ["The AuZn in the mixture lies 10 meV per atom below a measured form, which is in space group Pm-3m (COD 1510322).", "No lower state came from starting with parallel or opposed spins. The first, coarse run had moments, which died in the relaxation."]}, "run_times": {"relaxation_and_ground_state": ["The learned potential PET-OMat, first guess at the structure, which DFT may not use (12 atoms): 10 s on 4 vCPUs (AMD EPYC).", "r²SCAN single point, 9 runs (12 atoms): from 10 s (240 k-points, light settings) to 37 s (480 k-points) on 4 vCPUs (AMD EPYC), summing to 3.0 min.", "r²SCAN single point, 4 runs (24 atoms, spin-polarised, light settings): from 25 s (100 k-points) to 38 s (120 k-points) on 16 vCPUs (AMD EPYC), summing to 2.0 min.", "r²SCAN relaxation, 3 runs (12 atoms): from 19 s to 21 s (both of those: 192 k-points, spin-polarised, 5 steps) on 16 vCPUs (AMD EPYC), summing to 59 s.", "r²SCAN single point with band energies (12 atoms, 243 k-points, bands at 193 k-points): 15 s on 16 vCPUs (AMD EPYC).", "r²SCAN single point with density of states (12 atoms, 135 k-points, 1,080-point k-mesh for the density of states): 14 s on 16 vCPUs (AMD EPYC).", "r²SCAN+SOC single point with density of states (12 atoms, 135 k-points, 1,080-point k-mesh for the density of states): 48 s on 16 vCPUs (AMD EPYC).", "Together these used 82 vCPU-minutes."]}}